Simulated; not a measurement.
{"formula": "ScHf2Sn", "space_group": "Cmcm", "property": "Bader charges", "method": {"name": "r²SCAN, with Bader's analysis of the density", "program": "our DFT code", "known_error": "In our tests on over 100 crystals, our DFT code's and VASP's mean charges of an element differed by 0.01 e in the median, and by about 0.3 e at most, in perchlorates, where our DFT code's match a calculation with all the electrons."}, "notes": ["Sites are numbered by element in the order of the structure's list, and are given only where an element's atoms differ by 0.05 e or more.", "A Bader charge is not an oxidation state: in a salt it's usually smaller, and in an alloy it also counts how the atoms share the space.", "Our own script averages the atoms' charges, and gives any maximum of the density on a bond between two like atoms of a non-metal or metalloid to those atoms.", "Electrons between the atoms, as in an electride, count as an atom's unless the density has a maximum there.", "The values leave out spin–orbit coupling."], "structure": {"cell": {"a": 4.276, "b": 20.401, "c": 4.282}, "sites": [["Sc", "4c", 0, 0.1885, 0.25], ["Hf", "4c", 0, 0.553, 0.25], ["Hf", "4c", 0, 0.9446, 0.25], ["Sn", "4c", 0, 0.3344, 0.25]], "relaxed_in": "r²SCAN", "starting_structure": "a calculated one from the Alexandria database"}, "values": {"mean_charges_e": {"Sc": 1.49, "Hf": 0.25, "Sn": -1.98}, "charges_of_unlike_sites_e": {"Hf1": 0.12, "Hf2": 0.38}, "mean_basin_volumes_Å3": {"Sc": 13.6, "Hf": 20.8, "Sn": 38.2}}, "ground_state": {"method": "r²SCAN", "program": "our DFT code", "energy_above_hull_meV_per_atom": 0, "magnetic_order": "none"}, "run_times": {"this_property": ["Our DFT code, r²SCAN single point with Bader charges (8 atoms, 480 k-points): 88 s on 4 vCPUs (AMD EPYC)."]}}